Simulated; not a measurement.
{"formula": "Hg2Sn3S8", "space_group": "C2/m", "property": "relaxed structure and formation energy", "method": {"name": "r²SCAN+rVV10", "program": "dft", "known_error": "On layered crystals in our tests, it missed measured formation enthalpies by 0.08 eV per atom and volumes by 1.9% on average. Its competing phases and elements may have used any of our builds. Put on one zero, their energies agreed within 0.13 meV per atom in nine of ten, but about one magnetic run in fifty ended in another state."}, "notes": ["A learned potential took the relaxation's first steps, and DFT finished it. No distortion of lower symmetry was looked for, except any that an order of spins or orbitals brings, so the crystal may be unstable against one.", "The values with spin–orbit coupling rest on a further run, with no atom moved. All the others leave it out.", "The hull is built from a list of measured and predicted phases of these elements, in the same method. Most of those were relaxed by a learned potential and then loosely by DFT, which in a few left the potential's cell as it was.", "A label such as Sn1 counts that element's sites, in the structure's order.", "Our list of phases has no other structure of this formula, so none was compared.", "Without spin–orbit coupling, a narrow gap in r²SCAN+rVV10 of a compound of Sb, Te, Hg or Tl can be too wide as well as too narrow."], "values": {"formation_energy_eV_per_atom": -0.406, "energy_above_hull_meV_per_atom": 29, "cohesive_energy_eV_per_atom": 3.21, "band_gap_eV": 1.0, "gap_is_direct": false, "least_direct_gap_eV": 1.12, "density_g_per_cm3": 5.6, "volume_Å3_per_atom": 23.11, "magnetic_order": "none", "formation_energy_with_spin_orbit_eV_per_atom": -0.408, "band_gap_with_spin_orbit_eV": 1.0, "least_direct_gap_with_spin_orbit_eV": 1.12, "dimensions_of_bonding": 2, "is_polar": false, "nearest_neighbours_Å": {"Hg–S": 2.46, "Sn–S": 2.55}, "neighbours": {"Hg": "4 S (2 at 2.46, 1 at 2.47 and 1 at 3.01 Å) [HgS₃ trigonal plane]", "Sn1": "6 S (4 at 2.55 and 2 at 2.58 Å) [SnS₆ octahedron, angles 81 to 99°]", "Sn2": "6 S (2 at 2.55, 2 at 2.56 and 2 at 2.64 Å) [SnS₆ octahedron, angles 85 to 101°]", "S1": "3 Sn (1 at 2.58 and 2 at 2.64 Å) and 1 Hg at 3.01 Å", "S2": "1 Hg at 2.47 Å and 2 Sn at 2.56 Å", "S3": "1 Hg at 2.46 Å and 2 Sn at 2.55 Å"}, "shortest_distances_of_other_pairs_Å": {"Hg–Hg": 3.28, "Sn–Sn": 3.73}, "lowest_mixture_of_other_formulas": [{"formula": "SnS2", "space_group": "P-3m1", "share_of_atoms": 0.692, "formation_energy_eV_per_atom": -0.521, "structure_is_from": "the Materials Project"}, {"formula": "HgS", "space_group": "P3_221", "share_of_atoms": 0.308, "formation_energy_eV_per_atom": -0.242, "structure_is_from": "the Materials Project"}], "energy_above_that_mixture_meV_per_atom": 29}, "structure": {"cell": {"a": 12.997, "b": 7.586, "c": 6.511, "beta": 110.62}, "sites": [["Hg", "4i", 0.3652, 0, 0.9049], ["Sn", "2a", 0, 0, 0], ["Sn", "4h", 0, 0.2539, 0.5], ["S", "4i", 0.1179, 0, 0.7526], ["S", "4i", 0.3713, 0, 0.2889], ["S", "8j", 0.124, 0.2192, 0.2745]], "relaxed_in": "r²SCAN+rVV10", "before_relaxation": {"source": "a calculated one from the Alexandria database", "space_group": "C2/m", "cell": {"a": 13.599, "b": 7.643, "c": 6.583, "beta": 109.65}, "sites": [["Hg", "4i", 0.3705, 0, 0.9126], ["Sn", "2a", 0, 0, 0], ["Sn", "4h", 0, 0.252, 0.5], ["S", "4i", 0.1131, 0, 0.7492], ["S", "4i", 0.3755, 0, 0.295], ["S", "8j", 0.1204, 0.2189, 0.271]]}}, "notes_on_the_results": {"notes": ["Through its 4 S, Hg shares corners with 9 Sn. Through its 6 S, each Sn shares edges with 4 Sn, and corners with 6 Hg.", "The strongest bonds, judged by their lengths, form layers, and the shortest contact between those is Hg–S at 3.01 Å.", "The formation energy is relative to solid Hg, grey Sn and orthorhombic S₈.", "The relaxed crystal is itself among the listed phases, one from Alexandria.", "No moments survive from a start with parallel spins.", "The band gap is indirect, from a point near k = (0.61, 0, 0.14) to Γ. The least direct gap lies at Γ. Here k is in the reciprocal axes of the conventional cell."]}, "run_times": {"relaxation_and_ground_state": ["The learned potential PET-MAD, first guess at the structure, which DFT may not use (13 atoms): 9 s on 4 vCPUs (AMD EPYC).", "r²SCAN+rVV10 single point (13 atoms, 32 k-points, spin-polarised): 6 s on 16 vCPUs (AMD EPYC).", "r²SCAN+rVV10 single point (13 atoms, 24 k-points): 9 s on 4 vCPUs (Intel Xeon 6975P-C).", "r²SCAN+rVV10 relaxation (13 atoms, 72 k-points, 7 steps): 4 s on one H100 GPU.", "r²SCAN+rVV10 relaxation (13 atoms, 135 k-points, 2 steps): 17 s on 16 vCPUs (Intel Xeon).", "r²SCAN+rVV10 single point with band energies (13 atoms, 32 k-points, bands at 81 k-points): 17 s on 4 vCPUs (Intel Xeon 6975P-C).", "r²SCAN+rVV10 single point with band energies (13 atoms, 32 k-points, bands at 20 k-points): 3 s on 16 vCPUs (AMD EPYC).", "r²SCAN+rVV10+SOC single point with band energies (13 atoms, 24 k-points, bands at 10 k-points): 40 s on 4 vCPUs (Intel Xeon Platinum 8375C).", "Together these used 12 vCPU-minutes and 4 s of an H100."]}}